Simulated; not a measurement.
{"series": "Rh on Sn's site in different crystals", "what_changes": "the host, in order of its band gap", "about": "These values are gathered from the members' own records, and the series may have further members that aren't given here. A pair of members is compared in the methods that have both. The methods disagree on it if two put it in opposite orders, each by more than any stated margin, and it's otherwise too close to tell if one is within that margin. Signs are counted likewise. A percentage is null where the mean size is within the margin. Agreement between methods doesn't show that they're right.", "quantities": [{"quantity": "the acceptor level, at which it turns negative, in eV above the valence-band top", "methods_and_checks": ["Each member is one guest atom in a supercell at one k-point, corrected for the cell's size, and usually by a larger cell in r²SCAN, which in narrow gaps has four. With VASP its structures were searched for in PBEsol and relaxed in r²SCAN, with rVV10 where that is named. The hybrids HSE06 and DD-RSH-CAM, in our DFT code, start mainly from those and from each other's, and r²SCAN's levels are set against HSE06's band edges, so the three aren't independent. Spin–orbit coupling is left out. Where an element has several sites, members may be on different ones. A value that isn't settled is left out, and the members' own records have further doubts. On 104 measured levels r²SCAN was 14% of the gap off on average, which passed our mark. It missed on 3d metals on a site and in Ge. On 105 measured levels HSE06 was 13% of the gap off on average, which passed our mark. It missed on 3d metals on a site, on interstitials and in Ge. On 98 measured levels DD-RSH-CAM was 16% of the gap off on average, which passed our mark. It missed on 3d metals on a site, on interstitials, in Ge, on single acceptors, on interstitial hydrogen and on 3d metals. The tests of the method as it's run here weren't blind: the calculation, and our rules for which values count, were refined after results on those cases had been seen, though nothing was fitted to them. In earlier blind tests against measurement, all three passed our mark on hydrogen and missed it on single donors, and r²SCAN passed it on 3d metals and missed it on single acceptors. A level in the gap is never negative, so the tally of signs says nothing here."], "members": [{"member": "SnO (P4/nmm)", "r²SCAN+rVV10": 0.19, "HSE06": 0.08, "DD-RSH-CAM": 0.21}, {"member": "SnO2 (P4_2/mnm)", "note": "It has no larger supercell.", "r²SCAN": 2.56, "HSE06": 2.18, "DD-RSH-CAM": 2.82}], "agreement": {"margin": 0.05, "all methods": {"on_each_member's_sign": {"agree": 2, "disagree": 0}, "on_each_pair's_order": {"agree": 1, "disagree": 0}}, "DD-RSH-CAM against HSE06": {"on_each_member's_sign": {"agree": 2, "disagree": 0}, "on_each_pair's_order": {"agree": 1, "disagree": 0}, "mean_difference": 0.385, "mean_absolute_difference_as_percent_of_the_mean_size": 34.1, "mean_absolute_difference_in_changes_between_members_as_percent_of_their_mean_size": 24.3}}}, {"quantity": "formation energy from the elements at 0 K, with the Fermi level in mid-gap, in eV", "methods_and_checks": ["The guest comes from its element at 0 K, and any atom that it replaces returns to its own, so no compound limits their chemical potentials. The Fermi level is in the middle of HSE06's gap, and each method has its own lowest charge there. The elements have r²SCAN's structures and magnetic orders in each method, but for weak moments and moves worth under 0.05 eV, and any change that r²SCAN found in a larger supercell is added in each. Unless it's noted otherwise, the r²SCAN and rev-vdW-DF2 values are VASP's, shifted by our DFT code's difference from it on single points in r²SCAN. The HSE06 value comes from the same code and supercells as its levels, with no dispersion forces. The rev-vdW-DF2 value comes from single points in VASP on r²SCAN's structures and spins, at each charge within 0.5 eV of the lowest in r²SCAN. HSE06's and rev-vdW-DF2's formation energies haven't been checked against measurements."], "members": [{"member": "SnO (P4/nmm)", "note": "The charge in mid-gap is 0 in r²SCAN+rVV10, −1 in HSE06, −1 in rev-vdW-DF2. HSE06's value rests on elemental Rh, and a hybrid is poorly suited to a metal with partly filled d bands.", "r²SCAN+rVV10": 2.87, "HSE06": 2.01, "rev-vdW-DF2": 3.02}, {"member": "SnO2 (P4_2/mnm)", "note": "The charge in mid-gap is 0 in r²SCAN, 0 in HSE06, +1 in rev-vdW-DF2. HSE06's value rests on elemental Rh, and a hybrid is poorly suited to a metal with partly filled d bands. It has no larger supercell.", "r²SCAN": 3.41, "HSE06": 3.16, "rev-vdW-DF2": 3.02}], "agreement": {"margin": 0.1, "all methods": {"on_each_member's_sign": {"agree": 2, "disagree": 0}, "on_each_pair's_order": {"agree": 0, "disagree": 0, "too_close_to_tell": 1}}, "rev-vdW-DF2 against HSE06": {"on_each_member's_sign": {"agree": 2, "disagree": 0}, "on_each_pair's_order": {"agree": 0, "disagree": 0, "too_close_to_tell": 1}, "mean_difference": 0.435, "mean_absolute_difference_as_percent_of_the_mean_size": 22.2, "mean_absolute_difference_in_changes_between_members_as_percent_of_their_mean_size": 100.0}}}]}